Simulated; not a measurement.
{"formula": "AgGa5Sn", "space_group": "P4/mmm", "property": "optical response and colour of a metal", "method": {"name": "r²SCAN", "program": "dft", "known_error": "In our tests on 21 metals, its reflectance near 633 nm missed the measured one by 4 percentage points in the median, but by 19 to 28 in copper, TiN and AuAl₂, and in an earlier test by 38 in VN."}, "notes": ["The spectrum is that of independent particles, without local fields or spin–orbit coupling. The free electrons' damping isn't calculated, but taken as 0.1 eV. The transitions between bands are smeared by 0.1 eV, and their lifetimes, which would smooth peaks and dips, are left out.", "A reflectance is a flat surface's at normal incidence, and the colour is that of its mirror reflection in daylight. They and ε are means over polarisations. The film is free-standing and has that mean ε, and the sunlight is AM1.5G. The sphere is far smaller than the wavelength, and a value for a range is a mean over photon energy.", "The lowest plasmon is taken as the first energy at which ε₁ rises through zero with an ε₂ under 2, or under 5 if that zero is sharp. The strongest peak of energy loss can lie far higher. Over 8 eV ε₁ often grazes zero, so the plasmon can be many eV wide, and another zero could have counted. Its energy hasn't been tested against measurement.", "The remaining notes are on the crystal's structure and ground state.", "r²SCAN puts grey tin, the reference for Sn, about 0.1 eV per atom too far below white tin, the metal (against the real difference in Mehl et al., arXiv:2010.07168). So a metal's formation energy can be about 0.1 eV too high for each Sn atom, as our fit to measured intermetallics also finds, with a wide scatter. That changes its energy above the hull only where elemental Sn is a competing phase."], "structure": {"cell": {"a": 4.114, "c": 8.257}, "sites": [["Ag", "1a", 0, 0, 0], ["Ga", "1c", 0.5, 0.5, 0], ["Ga", "4i", 0, 0.5, 0.2442], ["Sn", "1d", 0.5, 0.5, 0.5]], "relaxed_in": "r²SCAN", "starting_structure": "a calculated one from the Alexandria database"}, "values": {"unscreened_plasma_energy_of_free_electrons_eV": 8.67, "least_unscreened_plasma_energy_over_polarisations_eV": 8.55, "polarisation_of_plasmon_and_onset": "none, as they are those of the mean ε", "lowest_plasmon_eV": 13.63, "interband_onset_eV": null, "reflectance_percent": {"450 nm": 84, "550 nm": 84, "633 nm": 84, "650 nm": 85}, "permittivity_at_633_nm": {"ε1": -36, "ε2": 22}, "interband_ε2": {"0.5 eV": 96, "0.75 eV": 85, "1 eV": 76, "1.25 eV": 63, "1.5 eV": 39, "2 eV": 21, "3 eV": 7.8, "5 eV": 2.7}, "plasmonic_quality_−ε1/ε2_at_633_nm": 1.6, "colour_CIELAB": {"L*": 93, "a*": 1, "b*": 0, "C*": 1}, "sunlight_absorbed_by_an_opaque_piece_percent": 15, "daylight_through_a_10_nm_film_percent": 13, "width_of_hyperbolic_range_eV": 0.0, "absorption_of_a_small_sphere_in_water_um2_per_um3": {"400 to 700 nm": 5.7, "700 to 1350 nm": 1.3}, "mean_interband_ε2_from_800_to_2500_nm": 72}, "ground_state": {"method": "r²SCAN", "program": "dft", "energy_above_hull_meV_per_atom": 147, "magnetic_order": "none"}, "notes_on_the_results": {"notes": ["The free electrons' plasma energy is 8.67 eV (8.6 across c and 8.9 along c). With the transitions between bands, the lowest plasmon lies at 13.63 eV, where the mean ε₁ rises through zero and ε₂, with the free electrons' part, is 0.25.", "The mean ε₂ of the transitions between bands is already over 1 at 0.3 eV, the lowest energy that is looked at, so no onset is given. A clear window, in which it stays under 1 just above the plasmon, is looked for only where the plasmon lies under 5 eV.", "At 633 nm, depending on the polarisation, it reflects 83% across c and 88% along c, a contrast of 5 points.", "The absorption of a small sphere of it in water has no strong, clear peak between 0.5 and 5 eV, but rises to 90 μm² per μm³ by 5 eV. The sphere's plasmon needs ε₁ near −3.5 and a small ε₂."]}, "run_times": {"this_property": ["r²SCAN single point with independent-particle optics (7 atoms, 432 k-points, 93 bands, k·p interpolation between the k-points): 41 s on 4 vCPUs (AMD EPYC)."]}}